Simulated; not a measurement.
{"formula": "Co3Ge2Si", "space_group": "P1", "property": "magnetic ground state among collinear orders", "method": {"name": "r²SCAN", "program": "dft", "known_error": "On metals of V to Ni other than oxides and halides in our tests, it told rightly whether a magnet has a net moment or is an antiferromagnet in 82 of 96, made strong magnets' net moments 14% too large on average, and gave moments to 13 of 22 that have no magnetic order. Its competing phases and elements may have used any of our builds. Put on one zero, their energies agreed within 0.13 meV per atom in nine of ten, but about one magnetic run in fifty ended in another state."}, "notes": ["r²SCAN puts the magnetic metals Cr, Fe and Co too low in energy beside many of their compounds, so one that has been made can seem unstable, most of all where that element is among its competing phases."], "values": {"magnetic_order": "none", "kind_of_order_is_decided_in_this_method": true, "net_moment_μB_per_formula_unit": 0.0}, "structure": {"cell": {"a": 4.512, "b": 4.517, "c": 13.544, "alpha": 90.41, "beta": 90.2, "gamma": 90.21}, "sites": [["Co", "1a", 0, 0, 0], ["Co", "1a", 0.0009, 0.0015, 0.6627], ["Co", "1a", 0.2785, 0.5075, 0.0699], ["Co", "1a", 0.2855, 0.5025, 0.3997], ["Co", "1a", 0.283, 0.504, 0.7352], ["Co", "1a", 0.4968, 0.7867, 0.9035], ["Co", "1a", 0.499, 0.7852, 0.5683], ["Co", "1a", 0.5016, 0.7868, 0.2318], ["Co", "1a", 0.7739, 0.2745, 0.4909], ["Co", "1a", 0.7726, 0.2762, 0.8271], ["Co", "1a", 0.7797, 0.2755, 0.1604], ["Co", "1a", 1.0015, 0.9949, 0.3258], ["Ge", "1a", 0.2975, 0.2973, 0.2268], ["Ge", "1a", 0.2973, 0.2974, 0.8962], ["Ge", "1a", 0.2996, 0.2967, 0.5605], ["Ge", "1a", 0.7935, 0.4849, 0.0036], ["Ge", "1a", 0.7949, 0.4821, 0.6683], ["Ge", "1a", 0.7978, 0.4816, 0.3322], ["Ge", "1a", 0.9796, 0.8005, 0.4989], ["Ge", "1a", 0.9782, 0.8025, 0.8347], ["Si", "1a", 0.4794, 0.9794, 0.3924], ["Si", "1a", 0.4776, 0.9814, 0.728], ["Si", "1a", 0.4793, 0.978, 0.0639], ["Si", "1a", 0.9801, 0.8046, 0.166]], "relaxed_in": "r²SCAN", "starting_structure": "a calculated one from the Materials Project"}, "ground_state": {"method": "r²SCAN", "program": "dft", "energy_above_hull_meV_per_atom": 79}, "notes_on_the_results": {"notes": ["No lower state came from starting with parallel or opposed spins."]}}